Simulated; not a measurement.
{"subject": "A step of wet etching: the Si–Si bond of SiH(SiH₃)F–SiH₃, attacked in water by OH⁻, with 3 further water molecules", "context": "The cluster is a free molecule that stands for one site of silicon, with no lattice to hold it. The etchant is met in TMAH, KOH and ammonia baths. Clusters and etchants are crossed systematically, so this needn't be a workable etch, and one step's rate isn't a film's etch rate.", "cluster_smiles": "F[SiH:1]([SiH3])[SiH3:2]", "etchant_smiles": "[OH-:3]", "numbered_atoms": "1 is the centre, 2 leaves it, and 3 or an atom like it attacks. Protons on N, O, S and halogens are free to move, so the names are of the starting forms.", "total_charge": -1, "method": {"search": "A learned potential (OrbMol-v2), with a correction for the solvent that we fitted to DFT, searched at random for the complexes, intermediates and saddles, with protons passing directly or by way of the other molecules. It kept only paths on which the named etchant breaks the named bond, though a water may bind the centre too, and which leave the cluster's other bonds whole. So an attack by another of the molecules, on another bond or on a capping group may be faster. Most of that search ran on a quicker network that we taught to copy the potential, which then refined the lowest. All structures are closed shells, so no path by way of radicals, or of the solid's own electrons and holes, was searched.", "structures_and_vibrations": "B3LYP-D4 in PySCF, in a C-PCM continuum of water with SMD's radii (but at least 2 Å for metals), then converged the lowest candidates, followed each saddle downhill to both its ends by relaxations in short steps, and gave the vibrations, by differences of its forces. Its basis is def2-SVP on H to F, and def2-TZVP on heavier atoms without the main groups' f functions, with diffuse functions on N, chalcogens and halogens. Every structure, vibration and energy here is from DFT or beyond. ", "energies": "Final energies are single points by PySCF, in the def2-TZVPD basis with density fitting, in SMD's continuum of water at 25 °C, with SMD18's radii for Br and I and at least 2 Å for each metal. Elements past Kr have def2's scalar-relativistic core potentials, and there is no other relativity, no spin–orbit coupling and no counterpoise correction. The second continuum is C-PCM, with 1.2 times the van der Waals radii (1.32 Å for H, and at least 2.4 Å for metals) and no surface tensions. The values in a vacuum are on the same structures. There most ions with two or more negative charges don't bind their last electrons, which only the basis holds in. CCSD(T) is a composite estimate of its basis limit in a vacuum, with ωB97M-V's solvation energy added: Hartree–Fock in quadruple zeta, MP2's correlation extrapolated from triple and quadruple zeta (both by PySCF), and Psi4's DLPNO-CCSD(T) less its local MP2 in triple zeta, with its normal cut-offs, but for a tight one on pairs and looser ones on triples. The bases are jun-cc-pV(n+d)Z for H, B to F and Al to Cl, cc-pwCVnZ for the d block, and aug-cc-pwCVnZ less its highest diffuse shell for the heavier p block, with core potentials from Cu on. The d block's outer cores and the heavier p block's d shells are correlated, and other cores are frozen. On 14 small reactions of ours, the local approximation was 0.014 eV (0.6% of their mean size) from canonical CCSD(T) on average, and at most 0.04 eV (3%), and bound every complex a little too weakly.", "charges_and_bond_orders": "Charges, Wiberg's bond orders (both in intrinsic atomic orbitals) and frontier levels are ωB97M-V's in SMD. Atoms are numbered by their lines in that point's own structure, and angles are in degrees.", "free_energies": "A free energy adds to each method's energy the zero-point and thermal terms of a rigid rotor and harmonic oscillator, with Grimme's free-rotor entropy for soft modes, at 1 mol/L. Each state is the lowest arrangement that was found for it, with no symmetry number or entropy of conformers, so values are for one bond. Changes of conformer and of hydrogen bonds, the moves of protons away from an intermediate's centre or within the reactants' and products' complexes, and a metal's uptake of water are all taken to be fast.", "barriers_and_rates": "The barrier is the largest rise in free energy along the path, from the separate reactants, their complex, or any intermediate that is reached before that rise's top. B3LYP-D4, with estimated thermal terms, judges which minima off the path are so reached. But where such a minimum seemed deep enough to raise the barrier, and its way in lay within about 30 kJ/mol of that top, ωB97M-V at 25 °C settles it for all methods. Every method's barrier is along the path that is lowest by ωB97M-V, which needn't be its own lowest. Rates are Eyring's, with no tunnelling or recrossing. The continuum is that of pure water at 25 °C at every temperature, which is a rough stand-in for a hot or concentrated bath, and its own entropy is counted in the energy. Bringing molecules together costs a gas's entropy here, so a barrier from the separate reactants probably grows too fast with temperature, by roughly 15 kJ/mol in 100 K, and these rates give no reliable activation energy."}, "known_errors": "These calculations missed their check against measurements, in every method. On 31 measured rates of molecules in water, ωB97M-V's barriers are 13 kJ/mol (17%) off on average, which is over a hundredfold in rate. It orders 49 of 53 clearly different pairs of molecules' rates rightly, but its differences are about as far off as the measured ones are large. Against 19 etch rates of Si, Ge and their compounds, each taken as one site's barrier, it's 27 kJ/mol (30%) off, and orders only 16 of 21 clear pairs rightly, so it doesn't predict selectivities. Its 22 activation energies are 30 kJ/mol (51%) too low on average. No molecule tested an oxidation, fluoride's attack on Si, or any bond of Si or Ge but Si–O, and nothing tested HfO₂, ZrO₂, a low-k film or any III–V compound but AlN. For Si–Si and Si–H bonds, ωB97M-V's barriers are 4 kJ/mol (5%) off on average against five etch rates of silicon, in baths with no oxidant. Water's own path also runs in such a bath, so a barrier above water's doesn't mean that this etchant slows the step. In our own tests, three new searches in place of the one, with an earlier and less thorough way of following them up, moved 102 barriers by 4 kJ/mol (6%) on average, 13 of them by over 10, and by at most 26. Converging and vibrating the structures again in a triple-zeta basis on every atom moved 21 smaller cases' barriers by 1.2 kJ/mol (1.4%) on average, and by at most 4. The forces leave out the grid's response. Adding it, on a finer grid, moved 34 structures' free energies by 0.3 kJ/mol on average (0.4% of a typical barrier), and by at most 3.", "separate_reactants": {"about": "The zero of every level is the cluster alone at 1 mol/L, and the etchant together with its waters at 1 mol/L, each in the continuum.", "cluster": {"centre": "Si2", "centre's_charge": 0.74, "centre's_neighbours": [{"atoms": "Si2–Si4", "group": "SiH₃, which leaves", "length_ang": 2.352, "bond_order": 0.97, "charge": 0.37}, {"atoms": "Si2–F1", "group": "F", "length_ang": 1.648, "bond_order": 0.59, "charge": -0.6, "hydrogen_bonds_accepted": 0, "angle_from_the_leaving_atom": 108}, {"atoms": "Si2–Si3", "group": "SiH₃", "length_ang": 2.352, "bond_order": 0.97, "charge": 0.37, "angle_from_the_leaving_atom": 114}, {"atoms": "Si2–H5", "group": "H", "length_ang": 1.486, "bond_order": 0.92, "charge": -0.14, "angle_from_the_leaving_atom": 110}], "highest_filled_eV": -9.706, "lowest_empty_eV": 0.716}, "etchant_with_its_waters": {"molecules": "OH⁻ + 3 H₂O", "highest_filled_eV": -9.85}}, "mechanism": "associative: the centre takes a new group, and the bond breaks afterwards", "lowest_path_found": [{"point": "saddle 1", "what": "Between the two ends of its descents, Si2–O6 forms, H17 moves from O6 to O5 and H21 moves from O5 to O8.", "unstable_mode_per_cm": "653i", "that_mode_mostly_changes": ["O8–H21", "O5–H21"], "free_energy_at_25_C_kJ_per_mol": {"ωB97M-V": 30.0, "PBE0-D3(BJ)": 32.2, "r²SCAN-D4": 26.3, "LC-ωPBE-D3(BJ)": 32.8, "CCSD(T)": 39.2, "ωB97M-V in C-PCM": 29.7}, "energy_without_thermal_terms_by_ωB97M-V_kJ_per_mol": -27.9, "centre": "Si2", "centre's_charge": 0.72, "centre's_neighbours": [{"atoms": "Si2–Si4", "group": "SiH₃, which leaves", "length_ang": 2.346, "bond_order": 0.97, "charge": 0.37}, {"atoms": "Si2–F1", "group": "F", "length_ang": 1.679, "bond_order": 0.53, "charge": -0.63, "hydrogen_bonds_accepted": 0, "angle_from_the_leaving_atom": 103}, {"atoms": "Si2–Si3", "group": "SiH₃", "length_ang": 2.346, "bond_order": 0.97, "charge": 0.37, "angle_from_the_leaving_atom": 116}, {"atoms": "Si2–O6", "group": "OH₂", "length_ang": 2.5, "bond_order": 0.14, "charge": -0.76, "hydrogen_bonds_accepted": 1, "angle_from_the_leaving_atom": 79}, {"atoms": "Si2–H9", "group": "H", "length_ang": 1.48, "bond_order": 0.92, "charge": -0.15, "angle_from_the_leaving_atom": 115}], "other_changing_bonds": [{"atoms": "O5–H17", "length_ang": 1.562, "bond_order": 0.19}, {"atoms": "O5–H21", "length_ang": 1.156, "bond_order": 0.49}, {"atoms": "O6–H17", "length_ang": 1.023, "bond_order": 0.67}, {"atoms": "O8–H21", "length_ang": 1.281, "bond_order": 0.38}]}, {"point": "intermediate 1", "what": "an adduct", "molecules": "Si₃H₈OF⁻ + 3 H₂O", "free_energy_at_25_C_kJ_per_mol": {"ωB97M-V": -20.0, "PBE0-D3(BJ)": -9.8, "r²SCAN-D4": -13.1, "LC-ωPBE-D3(BJ)": -13.9, "CCSD(T)": -10.7, "ωB97M-V in C-PCM": -23.6}, "energy_without_thermal_terms_by_ωB97M-V_kJ_per_mol": -92.9, "centre": "Si2", "centre's_charge": 0.75, "centre's_neighbours": [{"atoms": "Si2–Si4", "group": "SiH₃, which leaves", "length_ang": 2.352, "bond_order": 0.95, "charge": 0.34}, {"atoms": "Si2–F1", "group": "F", "length_ang": 1.908, "bond_order": 0.33, "charge": -0.67, "hydrogen_bonds_accepted": 1, "angle_from_the_leaving_atom": 86}, {"atoms": "Si2–Si3", "group": "SiH₃", "length_ang": 2.357, "bond_order": 0.94, "charge": 0.32, "angle_from_the_leaving_atom": 116}, {"atoms": "Si2–O5", "group": "OH", "length_ang": 1.806, "bond_order": 0.52, "charge": -0.92, "hydrogen_bonds_accepted": 1, "angle_from_the_leaving_atom": 98}, {"atoms": "Si2–H9", "group": "H", "length_ang": 1.485, "bond_order": 0.9, "charge": -0.17, "angle_from_the_leaving_atom": 119}]}, {"point": "saddle 2", "what": "Between the two ends of its descents, Si2–Si4 breaks.", "unstable_mode_per_cm": "85i", "that_mode_mostly_changes": ["Si2–Si4"], "free_energy_at_25_C_kJ_per_mol": {"ωB97M-V": 2.6, "PBE0-D3(BJ)": 10.0, "r²SCAN-D4": 7.7, "LC-ωPBE-D3(BJ)": 22.3, "CCSD(T)": 12.1, "ωB97M-V in C-PCM": -1.7}, "energy_without_thermal_terms_by_ωB97M-V_kJ_per_mol": -67.1, "centre": "Si2", "centre's_charge": 1.18, "centre's_neighbours": [{"atoms": "Si2–Si4", "group": "SiH₃, which leaves", "length_ang": 3.052, "bond_order": 0.29, "charge": -0.2}, {"atoms": "Si2–F1", "group": "F", "length_ang": 1.671, "bond_order": 0.52, "charge": -0.63, "hydrogen_bonds_accepted": 0, "angle_from_the_leaving_atom": 164}, {"atoms": "Si2–Si3", "group": "SiH₃", "length_ang": 2.335, "bond_order": 0.94, "charge": 0.3, "angle_from_the_leaving_atom": 80}, {"atoms": "Si2–O5", "group": "OH", "length_ang": 1.663, "bond_order": 0.73, "charge": -0.9, "hydrogen_bonds_accepted": 1, "angle_from_the_leaving_atom": 96}, {"atoms": "Si2–H9", "group": "H", "length_ang": 1.481, "bond_order": 0.85, "charge": -0.18, "angle_from_the_leaving_atom": 67}]}, {"point": "intermediate 2", "what": "an intermediate with the bond broken and a new group on the centre", "molecules": "Si₂H₅OF + SiH₃⁻ + 3 H₂O", "free_energy_at_25_C_kJ_per_mol": {"ωB97M-V": -5.3, "PBE0-D3(BJ)": 3.3, "r²SCAN-D4": -2.0, "LC-ωPBE-D3(BJ)": 16.1, "CCSD(T)": 1.4, "ωB97M-V in C-PCM": -9.7}, "energy_without_thermal_terms_by_ωB97M-V_kJ_per_mol": -65.8, "centre": "Si2", "centre's_charge": 1.26, "centre's_neighbours": [{"atoms": "Si2–Si4", "group": "SiH₃, which leaves", "length_ang": 4.099, "bond_order": 0, "charge": -0.2}, {"atoms": "Si2–F1", "group": "F", "length_ang": 1.647, "bond_order": 0.58, "charge": -0.59, "hydrogen_bonds_accepted": 1, "angle_from_the_leaving_atom": 112}, {"atoms": "Si2–Si3", "group": "SiH₃", "length_ang": 2.351, "bond_order": 0.94, "charge": 0.31, "angle_from_the_leaving_atom": 69}, {"atoms": "Si2–O5", "group": "OH", "length_ang": 1.633, "bond_order": 0.82, "charge": -0.91, "hydrogen_bonds_accepted": 1, "angle_from_the_leaving_atom": 46}, {"atoms": "Si2–H9", "group": "H", "length_ang": 1.48, "bond_order": 0.89, "charge": -0.18, "angle_from_the_leaving_atom": 141}]}, {"point": "saddle 3", "what": "Between the two ends of its descents, H16 moves from O5 to Si4.", "unstable_mode_per_cm": "789i", "that_mode_mostly_changes": ["Si4–H16", "O5–H16"], "free_energy_at_25_C_kJ_per_mol": {"ωB97M-V": -9.4, "PBE0-D3(BJ)": -2.9, "r²SCAN-D4": -11.9, "LC-ωPBE-D3(BJ)": 8.4, "CCSD(T)": -2.0, "ωB97M-V in C-PCM": -14.2}, "energy_without_thermal_terms_by_ωB97M-V_kJ_per_mol": -57.0, "note": "By ωB97M-V, with the thermal terms, it lies under a neighbouring minimum, and so is no barrier from that side.", "centre": "Si2", "centre's_charge": 1.26, "centre's_neighbours": [{"atoms": "Si2–Si4", "group": "SiH₃, which leaves", "length_ang": 4.026, "bond_order": 0, "charge": -0.09}, {"atoms": "Si2–F1", "group": "F", "length_ang": 1.643, "bond_order": 0.58, "charge": -0.6, "hydrogen_bonds_accepted": 0, "angle_from_the_leaving_atom": 111}, {"atoms": "Si2–Si3", "group": "SiH₃", "length_ang": 2.355, "bond_order": 0.93, "charge": 0.3, "angle_from_the_leaving_atom": 70}, {"atoms": "Si2–O5", "group": "OH", "length_ang": 1.622, "bond_order": 0.86, "charge": -0.95, "hydrogen_bonds_accepted": 1, "angle_from_the_leaving_atom": 44}, {"atoms": "Si2–H9", "group": "H", "length_ang": 1.484, "bond_order": 0.88, "charge": -0.19, "angle_from_the_leaving_atom": 143}], "other_changing_bonds": [{"atoms": "Si4–H16", "length_ang": 1.927, "bond_order": 0.44}, {"atoms": "O5–H16", "length_ang": 1.158, "bond_order": 0.47}], "other_imaginary_modes_counted_as_real_per_cm": ["21i"]}, {"point": "the products' complex", "molecules": "Si₂H₄OF⁻ + SiH₄ + 3 H₂O", "free_energy_at_25_C_kJ_per_mol": {"ωB97M-V": -116.3, "PBE0-D3(BJ)": -93.8, "r²SCAN-D4": -108.5, "LC-ωPBE-D3(BJ)": -100.2, "CCSD(T)": -112.0, "ωB97M-V in C-PCM": -119.1}, "energy_without_thermal_terms_by_ωB97M-V_kJ_per_mol": -175.0, "centre": "Si2", "centre's_charge": 1.27, "centre's_neighbours": [{"atoms": "Si2–Si4", "group": "SiH₄, which leaves", "length_ang": 4.044, "bond_order": 0, "charge": 0.57}, {"atoms": "Si2–F1", "group": "F", "length_ang": 1.658, "bond_order": 0.56, "charge": -0.62, "hydrogen_bonds_accepted": 0}, {"atoms": "Si2–Si3", "group": "SiH₃", "length_ang": 2.362, "bond_order": 0.91, "charge": 0.27}, {"atoms": "Si2–O5", "group": "O", "length_ang": 1.585, "bond_order": 1.0, "charge": -1.06, "hydrogen_bonds_accepted": 2}, {"atoms": "Si2–H9", "group": "H", "length_ang": 1.493, "bond_order": 0.84, "charge": -0.23}], "imaginary_modes_counted_as_real_per_cm": ["10i"]}], "barrier": {"at_25_C_kJ_per_mol": {"ωB97M-V": 30.0, "PBE0-D3(BJ)": 32.2, "r²SCAN-D4": 26.3, "LC-ωPBE-D3(BJ)": 36.2, "CCSD(T)": 39.2, "ωB97M-V in C-PCM": 29.7}, "range_over_the_methods_kJ_per_mol": 12.9, "that_range_as_percent_of_ωB97M-V's_barrier": 43, "by_ωB97M-V_it_runs": "from the separate reactants to saddle 1", "its_parts_by_ωB97M-V_kJ_per_mol": {"energy_in_a_vacuum": -61.4, "the_continuum": 33.5, "zero_point_energy": 3.3, "thermal_enthalpy": -2.6, "minus_T_times_entropy": 57.2}, "the_same_rise_by_the_structures'_B3LYP-D4_kJ_per_mol": 33.7}, "rates": [{"celsius": 25, "barrier_by_ωB97M-V_kJ_per_mol": 30.0, "log10_of_the_rate_per_second_with_1_mol_per_L_of_etchant": {"ωB97M-V": 7.5, "PBE0-D3(BJ)": 7.2, "r²SCAN-D4": 8.2, "LC-ωPBE-D3(BJ)": 6.4, "CCSD(T)": 5.9, "ωB97M-V in C-PCM": 7.6}, "log10_of_the_dilute_rate_constant_from_the_separate_reactants_by_ωB97M-V_L_per_mol_s": 7.5}, {"celsius": 80, "barrier_by_ωB97M-V_kJ_per_mol": 40.5, "log10_of_the_rate_per_second_with_1_mol_per_L_of_etchant": {"ωB97M-V": 6.9, "PBE0-D3(BJ)": 6.6, "r²SCAN-D4": 7.4, "LC-ωPBE-D3(BJ)": 6.5, "CCSD(T)": 5.5, "ωB97M-V in C-PCM": 6.9}}], "no_reactants'_complex": "By ωB97M-V at 25 °C, the lowest that was found lies above both the separate reactants and a saddle or held point that leads on from it, so it's left out, and the path starts from the separate reactants.", "another_path": {"mechanism": "associative: the centre takes a new group, and the bond breaks afterwards", "points": ["saddle 1", "intermediate 1", {"point": "saddle 4", "what": "Between the two ends of its descents, Si2–Si4 breaks and H20 moves from O7 to Si4.", "unstable_mode_per_cm": "64i", "that_mode_mostly_changes": ["Si2–Si4", "Si4–H20"], "free_energy_at_25_C_kJ_per_mol": {"ωB97M-V": 8.1, "PBE0-D3(BJ)": 18.7, "r²SCAN-D4": 16.8, "LC-ωPBE-D3(BJ)": 30.4, "CCSD(T)": 13.7, "ωB97M-V in C-PCM": 0.6}, "energy_without_thermal_terms_by_ωB97M-V_kJ_per_mol": -53.2, "centre": "Si2", "centre's_charge": 1.25, "centre's_neighbours": [{"atoms": "Si2–Si4", "group": "SiH₃, which leaves", "length_ang": 3.549, "bond_order": 0.11, "charge": -0.27}, {"atoms": "Si2–F1", "group": "F", "length_ang": 1.638, "bond_order": 0.6, "charge": -0.6, "hydrogen_bonds_accepted": 0, "angle_from_the_leaving_atom": 168}, {"atoms": "Si2–Si3", "group": "SiH₃", "length_ang": 2.345, "bond_order": 0.94, "charge": 0.32, "angle_from_the_leaving_atom": 74}, {"atoms": "Si2–O7", "group": "OH", "length_ang": 1.665, "bond_order": 0.7, "charge": -0.88, "hydrogen_bonds_accepted": 2, "angle_from_the_leaving_atom": 68}, {"atoms": "Si2–H9", "group": "H", "length_ang": 1.481, "bond_order": 0.87, "charge": -0.19, "angle_from_the_leaving_atom": 84}], "other_changing_bonds": [{"atoms": "Si4–H20", "length_ang": 2.38, "bond_order": 0.13}]}, "the products' complex"], "barrier_at_25_C_kJ_per_mol": {"ωB97M-V": 30.0, "PBE0-D3(BJ)": 32.2, "r²SCAN-D4": 29.9, "LC-ωPBE-D3(BJ)": 44.3, "CCSD(T)": 39.2, "ωB97M-V in C-PCM": 29.7}}, "net_reaction": {"about": "That bond's reaction with the neutral reagent, between separate molecules in the continuum with no explicit water, each at 1 mol/L but for water, which is pure. Against eight measured equilibria, ωB97M-V's net reactions are 28 kJ/mol (109%) too favourable for the four in which HF replaces a borate's OH, and 6 (47%) off on average for the rest.", "smiles": "F[SiH]([SiH3])[SiH3] + O >> O[SiH](F)[SiH3] + [SiH4]", "free_energy_at_25_C_kJ_per_mol": {"ωB97M-V": -112.5, "PBE0-D3(BJ)": -91.4, "r²SCAN-D4": -105.7, "LC-ωPBE-D3(BJ)": -98.5, "CCSD(T)": -107.0, "ωB97M-V in C-PCM": -116.8}, "energy_without_thermal_terms_by_ωB97M-V_kJ_per_mol": -98.6}, "other_saddles_or_held_points": {"about": "These are the structures' own B3LYP-D4 energies, with no thermal terms, above the separate reactants. None is on the paths above.", "list": [{"between": ["intermediate 1", "an adduct"], "is_a_saddle": true, "energy_kJ_per_mol": -29.2, "changing_bonds_ang": ["O–H 1.02", "O–H 1.19", "O–H 1.24"]}, {"between": ["the reactants' complex", "an adduct"], "is_a_saddle": false, "energy_kJ_per_mol": -17.6, "changing_bonds_ang": ["Si–O 3.37"]}]}, "starts_in_the_search": 8363, "series": ["Si(SiH₃)–SiH₃, with H or F on the centre, in which what changes is the number of F groups on the centre", "SiH(SiH₃)F–SiH₃ with each etchant"], "structures_ang": {"the separate cluster": ["F -0.343 1.756 -1.430", "Si 0.253 0.349 -0.811", "Si -1.535 -1.158 -0.560", "Si 1.355 0.847 1.206", "H 1.220 -0.153 -1.822", "H -0.989 -2.445 -0.057", "H -2.519 -0.628 0.420", "H -2.216 -1.387 -1.861", "H 1.949 -0.410 1.734", "H 0.391 1.387 2.200", "H 2.435 1.843 0.982"], "saddle 1": ["F 2.690 2.082 0.447", "Si 1.580 0.855 0.161", "Si 2.094 0.135 -2.012", "Si 2.002 -0.677 1.887", "O -2.102 -0.566 1.426", "O -0.192 -0.850 -0.288", "O -2.038 0.570 -1.992", "O -3.480 1.040 0.219", "H 0.306 1.597 0.289", "H 1.030 0.519 -2.976", "H 3.375 0.733 -2.482", "H 2.243 -1.344 -2.045", "H 3.194 -0.275 2.684", "H 2.263 -2.030 1.326", "H 0.843 -0.772 2.813", "H -1.771 -0.139 2.229", "H -0.926 -0.784 0.421", "H 0.013 -1.792 -0.385", "H -1.325 0.035 -1.591", "H -2.634 0.766 -1.210", "H -2.781 0.202 0.891", "H -4.383 0.695 0.185"], "intermediate 1": ["F -1.623 -1.096 -0.916", "Si -0.271 -0.838 0.405", "Si 1.157 -0.542 -1.447", "Si -0.715 -3.061 1.032", "O 0.926 -0.434 1.695", "O -0.290 3.058 -0.646", "O -2.381 1.429 -1.645", "O 1.391 2.189 1.365", "H -1.143 0.250 0.913", "H 2.571 -0.231 -1.080", "H 0.706 0.545 -2.362", "H 1.203 -1.784 -2.275", "H 0.228 -3.602 2.055", "H -2.086 -3.203 1.606", "H -0.654 -3.988 -0.135", "H 1.735 -0.967 1.694", "H 0.305 3.222 -1.393", "H -1.647 1.968 -1.276", "H 1.259 1.218 1.555", "H -2.147 0.504 -1.412", "H 1.176 2.641 2.195", "H 0.300 2.723 0.074"], "saddle 2": ["F -2.069 0.659 -2.361", "Si -0.606 0.730 -1.558", "Si 0.079 -1.501 -1.471", "Si 2.338 1.121 -0.854", "O -1.198 1.357 -0.136", "O -3.094 -0.514 0.964", "O -1.019 -1.574 2.557", "O 0.491 0.669 1.930", "H 0.085 1.698 -2.439", "H 1.291 -1.713 -2.305", "H 0.379 -1.901 -0.072", "H -0.967 -2.444 -1.976", "H 3.605 0.748 -0.094", "H 2.527 2.628 -0.892", "H 2.793 0.780 -2.258", "H -0.631 1.284 0.664", "H -2.430 -0.955 1.538", "H 1.132 0.593 1.179", "H -2.582 0.207 0.547", "H -0.409 -0.820 2.383", "H -0.621 -2.320 2.084", "H 0.908 1.269 2.568"], "intermediate 2": ["F -1.206 -0.920 1.990", "Si -0.439 0.537 2.030", "Si 1.863 0.070 2.126", "Si 1.399 1.421 -1.526", "O -0.872 1.376 0.697", "O -0.915 -1.413 -2.112", "O -0.373 -3.010 0.095", "O -2.809 0.257 -0.972", "H -1.006 1.194 3.229", "H 2.272 -0.811 1.005", "H 2.151 -0.629 3.408", "H 2.647 1.330 2.087", "H 2.876 1.415 -1.167", "H 1.444 2.453 -2.643", "H 1.405 0.174 -2.411", "H -0.131 1.439 -0.057", "H -1.614 -0.809 -1.765", "H -0.131 -0.843 -2.211", "H -0.553 -2.461 -0.706", "H -0.655 -2.443 0.831", "H -2.208 0.732 -0.354", "H -3.143 0.940 -1.572"], "saddle 3": ["F -1.757 -1.615 -0.187", "Si -1.152 -0.819 -1.491", "Si 0.824 -1.936 -2.117", "Si 2.045 1.404 -0.468", "O -0.897 0.737 -1.109", "O -2.252 1.855 0.967", "O 0.846 -1.189 2.038", "O -1.411 0.159 2.944", "H -2.234 -0.934 -2.500", "H 1.440 -1.255 -3.286", "H 1.813 -1.979 -1.010", "H 0.503 -3.336 -2.511", "H 2.458 2.814 -0.098", "H 3.106 1.072 -1.496", "H 2.619 0.658 0.727", "H 0.201 1.019 -0.872", "H -1.772 1.499 0.176", "H -1.737 0.784 2.249", "H -1.913 2.755 1.085", "H 0.046 -0.695 2.335", "H 1.366 -0.540 1.536", "H -2.144 -0.458 3.089"], "the products' complex": ["F 2.462 1.788 -1.856", "Si 1.570 1.266 -0.559", "Si 3.036 -0.216 0.550", "Si -0.894 -0.182 2.302", "O 0.214 0.596 -1.032", "O -3.029 -1.154 -1.408", "O -2.220 1.540 -1.153", "O -0.323 -1.949 -1.293", "H 1.381 2.530 0.215", "H 2.588 -0.500 1.941", "H 4.417 0.339 0.633", "H 3.117 -1.517 -0.171", "H -1.210 -0.487 3.721", "H -2.154 0.091 1.572", "H -0.013 1.008 2.252", "H -0.058 -0.982 -1.175", "H -2.126 -1.541 -1.368", "H -2.300 2.025 -1.987", "H -0.204 -1.348 1.701", "H -1.256 1.242 -1.114", "H -0.138 -2.362 -0.437", "H -2.858 -0.188 -1.334"], "saddle 4": ["F -1.527 -0.188 -2.029", "Si -1.474 -0.538 -0.430", "Si -2.670 1.117 0.722", "Si -0.686 -1.006 2.999", "O 3.236 0.486 -2.756", "O 2.043 -1.891 -1.794", "O 0.167 -0.503 -0.150", "O 1.546 1.773 -1.008", "H -2.029 -1.907 -0.327", "H -3.668 1.755 -0.184", "H -3.403 0.528 1.871", "H -1.743 2.170 1.208", "H -1.040 0.129 3.952", "H 0.315 -1.726 3.897", "H -1.890 -1.895 3.285", "H 2.963 0.723 -3.655", "H 2.499 -1.121 -2.199", "H 2.659 1.028 -2.162", "H 1.386 -1.479 -1.197", "H 0.255 -0.635 0.844", "H 1.992 2.184 -0.252", "H 1.070 0.998 -0.634"]}, "run_times": ["search by a learned potential (OrbMol-v2) plus a model of solvation, 3 runs (11 to 22 atoms): 21 to 1,428 s each on 16 vCPUs (AMD EPYC).", "convergence of saddles, with the descents to their ends, by B3LYP-D4 in C-PCM water, in PySCF, 6 runs (22 atoms): 185 to 456 s each on 8 vCPUs (AMD EPYC, Intel Xeon).", "relaxation of the lowest candidates by B3LYP-D4 in C-PCM water, in PySCF, 4 runs (22 atoms): 242 to 308 s each on 8 vCPUs (AMD EPYC).", "vibrations by B3LYP-D4 in C-PCM water, in PySCF, 8 runs (22 atoms): 323 to 489 s each on 16 vCPUs (AMD EPYC).", "relaxation of the lowest candidates by B3LYP-D4 in C-PCM water, in PySCF, 5 runs (3 to 11 atoms): 15 to 108 s each on 4 vCPUs (AMD EPYC).", "vibrations by B3LYP-D4 in C-PCM water, in PySCF, 5 runs (3 to 11 atoms): 7 to 182 s each on 4 vCPUs (AMD EPYC).", "search by a learned potential (OrbMol-v2) plus a model of solvation, 3 runs (3 to 9 atoms): 10 to 238 s each on 4 vCPUs (AMD EPYC).", "def2-TZVPD single points in PySCF, in four functionals in SMD water, and in ωB97M-V also in C-PCM and a vacuum, 13 runs (3 to 22 atoms): 18 to 543 s each on 4 vCPUs (AMD EPYC, Intel Xeon)."]}